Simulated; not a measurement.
{"material": "amorphous SiO₂/largely crystalline HfO₂ with an oxide layer of 50% Dy and 50% Sm", "family": "dipole layers between amorphous silica and largely crystalline hafnia", "design": {"dopant": "Dy", "codopant": "Sm", "share": 50}, "added_cations_1e14_per_cm2": {"Dy": 3.63, "Sm": 3.63}, "method": "Learned potentials made this structure. NEP89 quenched the two films, and PET-MAD relaxed them, and then, with every mass set to 25 u, melted the middle of the stack at 5000 K, held it at 3200 K for 4.5 ps, cooled it to 1400 K in 9 ps and then to 100 K, and relaxed it. r²SCAN in our DFT code at 500 eV (PAW, Γ point, dipole correction) then relaxed it for up to 12 steps, towards 0.12 eV/Å. Atoms tagged 0 stayed where the potentials put them, and those tagged 2 moved as one body. The undoped stacks' and crystalline oxides' values were calculated beforehand in our DFT code, with the same PAW files. A threshold shift is the vacuum step of a blank, which is the same stack with a layer of HfO₂, less this stack's. The learned potential is poor for open 4f shells, so it melted Y in place of Dy, and only the DFT relaxation tells the two apart. There Dy is trivalent, with its 4f electrons held in the core, so their levels are left out of the gap. The learned potential is poor for open 4f shells, so it melted Y in place of Sm, and only the DFT relaxation tells the two apart. There Sm is trivalent, with its 4f electrons held in the core, so their levels are left out of the gap.", "check_against_measurements": "This method missed its check: for six elements, differences between mean shifts were 0.32 V off, where 0.25 was allowed and predicting no change gives 0.44. That supports a large change's direction, and not its size. The other quantities are unchecked. Measured with Dy alone, in other stacks: about −0.25 V from a 1 nm cap, of which an unknown share reached the interface (Van Elshocht et al., Journal of Vacuum Science and Technology B 27, 209, 2009). No measured shift was compared for Sm.", "limits": "There is no silicon channel, gate metal or fixed charge, and the layer was put at the interface by hand. The potentials have no explicit long-range electrostatics. PET-MAD's energies favour large dipoles more than r²SCAN's do, so it probably exaggerates differences between layers. The slab's free faces can set its gap. The melt's height is fixed by an assumed volume for each oxide, which the added thickness mostly repeats.", "note": "This is one small glass. Its step scatters from glass to glass by 0.6 to 1.2 V, depending on the layer, so only the mean of many is a prediction. A state's shares are as our DFT code divides it among the atoms, and another division would give other shares.", "caution": "Some of these results are doubtful; see the notes after them.", "zero_of_the_shifts": "The blank only adds HfO₂ to HfO₂, which should shift nothing, yet its vacuum step lies 0.26 ± 0.05 V from that of the stack with no layer, for an unknown cause. So the zero of these shifts is unsure by about that much, and those from the blank were mostly more negative than the measured ones.", "threshold_shift_of_all_cells_V": {"mean": -0.524, "standard_error": 0.077, "cells": 128, "mean_from_the_stack_with_no_layer": -0.259}, "r2SCAN": {"vacuum_step_hafnia_less_silica_eV": -1.544, "slab_gap_eV": 3.894, "highest_filled_state_shares": {"O": 0.96, "Si": 0.02, "Hf": 0.0, "Sm": 0.01, "Dy": 0.01}, "lowest_empty_state_shares": {"O": 0.4, "Si": 0.0, "Hf": 0.6, "Sm": 0.0, "Dy": 0.0}, "threshold_shift_V": -0.116, "largest_force_left_eV_per_angstrom": 0.102, "dopants": {"Dy": {"effective_coordination_number": 4.56, "oxygen_bond_angstrom": 2.216, "share_of_its_oxygens_on_Si": 0.61, "share_of_its_oxygens_on_Hf": 0.39}, "Sm": {"effective_coordination_number": 4.93, "oxygen_bond_angstrom": 2.298, "share_of_its_oxygens_on_Si": 0.33, "share_of_its_oxygens_on_Hf": 0.71}}, "Si_O_Si_bridges": 39, "oxygens_on_one_Si": 18, "O_O_bonds": 0}, "structure_from_the_learned_potentials": {"cell_angstrom": [10.5, 10.5, 29.0], "elements": "O O O O O O Si O O O O Si O Si O O O O O O Si Si O O O Si O O Si Si O O Si O O O Si Si O O O Si O Si O Si O O O O O Si Si Si O O Si Si O Si O Si O Si O O O Si O O O Si O Hf Hf O O Hf O Hf Hf O O Hf O O Hf O O O O O Hf Hf Hf O O O O O O Hf O Hf O O O Hf O Hf O Hf Hf Hf O O Hf O O O O O O Hf O O O O O O O O Hf O O O Hf Hf O O Hf Hf O O Sm Dy O O Dy Sm Dy O O O O O Sm O O Dy O Sm O O", "tags": "01110010100100101010101110010100001011001011010001100111001001001101110112221122112222222111111122212222122211122111112121111222112112212122211111111111111111111111", "positions_angstrom": [[5.513, 0.102, 5.322], [9.84, 0.509, 9.605], [9.39, 6.491, 9.499], [6.23, 7.368, 10.131], [1.048, 9.253, 6.086], [4.401, 6.578, 8.21], [4.364, 3.567, 9.481], [0.268, 1.223, 5.281], [0.533, 0.44, 11.964], [9.171, 1.807, 7.267], [7.974, 6.078, 5.153], [8.152, 2.077, 16.229], [6.774, 4.021, 6.131], [9.333, 6.546, 7.895], [0.854, 8.876, 10.531], [2.059, 8.61, 8.399], [0.692, 5.396, 13.941], [5.366, 3.629, 8.213], [8.739, 4.814, 11.419], [2.837, 3.448, 8.772], [5.002, 7.733, 9.16], [8.251, 4.642, 5.931], [4.645, 4.771, 10.475], [10.414, 6.788, 11.894], [4.301, 9.428, 14.013], [6.03, 10.327, 8.336], [4.247, 4.987, 6.168], [6.436, 0.172, 9.854], [10.263, 1.562, 8.42], [2.34, 9.107, 9.879], [8.074, 7.434, 7.34], [4.642, 2.486, 5.914], [9.298, 1.867, 5.647], [9.106, 3.44, 5.209], [2.898, 0.86, 12.83], [2.879, 0.58, 5.821], [5.953, 1.347, 10.958], [4.372, 0.388, 13.407], [4.71, 0.629, 7.795], [7.489, 8.835, 5.226], [7.231, 2.065, 11.532], [4.408, 0.924, 6.205], [8.863, 9.427, 11.523], [2.015, 1.046, 11.509], [7.22, 0.104, 7.283], [4.37, 6.343, 16.73], [5.75, 8.758, 8.099], [9.016, 5.047, 7.321], [2.831, 7.26, 6.265], [1.848, 2.596, 11.086], [2.597, 0.175, 10.265], [1.318, 0.357, 6.201], [1.547, 7.996, 6.992], [1.504, 3.537, 9.787], [6.102, 7.256, 12.737], [0.894, 4.93, 10.361], [7.268, 7.373, 5.906], [4.265, 6.544, 6.588], [2.533, 6.89, 12.699], [5.257, 3.793, 6.6], [1.049, 0.831, 7.738], [0.982, 6.843, 13.125], [5.643, 7.14, 5.946], [7.098, 10.354, 5.671], [7.227, 1.952, 17.63], [3.83, 8.415, 10.129], [0.276, 7.023, 7.274], [10.187, 9.999, 10.863], [1.68, 1.702, 15.444], [0.216, 2.968, 9.006], [8.124, 0.929, 5.009], [9.984, 5.687, 10.807], [4.244, 9.784, 18.348], [0.576, 1.974, 23.56], [0.577, 7.229, 23.559], [5.829, 3.128, 23.982], [5.038, 1.55, 14.233], [5.169, 3.52, 14.629], [9.33, 8.379, 23.983], [9.328, 9.814, 22.455], [0.436, 1.031, 19.85], [9.299, 10.133, 20.286], [2.322, 8.377, 23.985], [7.576, 7.231, 23.564], [7.576, 0.725, 21.974], [4.076, 0.725, 21.972], [2.327, 4.564, 22.462], [5.827, 8.379, 23.991], [9.327, 5.937, 23.932], [5.733, 4.648, 20.281], [9.13, 2.169, 19.776], [9.375, 3.093, 16.663], [6.029, 8.652, 18.557], [1.523, 3.532, 14.296], [7.603, 0.84, 19.701], [0.189, 8.219, 17.031], [7.58, 3.451, 22.167], [4.077, 5.976, 21.977], [0.58, 5.968, 21.979], [0.153, 7.94, 19.662], [0.578, 3.442, 22.17], [4.076, 7.227, 23.563], [5.824, 0.687, 23.929], [2.326, 9.812, 22.453], [5.98, 1.964, 19.903], [0.577, 8.692, 22.16], [2.329, 5.935, 23.933], [5.828, 4.568, 22.458], [4.407, 5.264, 17.99], [4.236, 0.68, 19.849], [6.354, 4.309, 13.179], [5.826, 9.816, 22.459], [9.33, 4.566, 22.461], [7.422, 5.899, 19.834], [4.747, 5.628, 15.328], [0.205, 5.414, 18.082], [5.738, 3.298, 18.353], [5.934, 9.956, 20.317], [2.325, 3.124, 23.99], [7.602, 9.926, 18.225], [4.077, 3.45, 22.173], [4.786, 3.084, 16.603], [2.345, 4.809, 20.375], [4.031, 5.892, 19.907], [5.662, 7.183, 19.877], [9.326, 0.684, 23.927], [4.078, 8.699, 22.174], [0.576, 0.718, 21.975], [2.6, 7.188, 19.424], [9.355, 5.06, 20.296], [7.576, 5.978, 21.979], [7.311, 2.846, 15.068], [9.45, 8.887, 18.424], [9.327, 3.127, 23.987], [5.825, 5.937, 23.932], [0.438, 10.433, 18.235], [7.577, 1.981, 23.556], [0.774, 6.116, 19.867], [7.576, 8.699, 22.172], [2.325, 0.682, 23.926], [4.076, 1.977, 23.558], [9.591, 3.742, 18.481], [2.302, 10.427, 20.203], [10.323, 2.498, 13.636], [2.506, 2.722, 17.198], [6.422, 5.486, 11.413], [2.928, 7.136, 16.544], [7.523, 4.484, 18.419], [0.169, 0.507, 14.535], [2.122, 8.888, 18.206], [6.797, 8.915, 11.618], [0.896, 2.683, 18.794], [5.37, 0.219, 12.037], [5.446, 7.522, 17.031], [1.785, 4.362, 16.08], [4.753, 2.185, 10.309], [4.245, 7.307, 13.846], [3.814, 2.35, 18.907], [0.654, 7.948, 14.264], [0.865, 6.415, 16.024], [7.956, 7.458, 18.717], [8.286, 3.187, 13.047], [8.863, 0.738, 15.646], [3.377, 3.668, 13.755]]}, "structure_after_r2SCAN": {"cell_angstrom": [10.5, 10.5, 29.0], "elements": "O O O O O O Si O O O O Si O Si O O O O O O Si Si O O O Si O O Si Si O O Si O O O Si Si O O O Si O Si O Si O O O O O Si Si Si O O Si Si O Si O Si O Si O O O Si O O O Si O Hf Hf O O Hf O Hf Hf O O Hf O O Hf O O O O O Hf Hf Hf O O O O O O Hf O Hf O O O Hf O Hf O Hf Hf Hf O O Hf O O O O O O Hf O O O O O O O O Hf O O O Hf Hf O O Hf Hf O O Sm Dy O O Dy Sm Dy O O O O O Sm O O Dy O Sm O O", "tags": "01110010100100101010101110010100001011001011010001100111001001001101110112221122112222222111111122212222122211122111112121111222112112212122211111111111111111111111", "positions_angstrom": [[5.513, 0.102, 5.322], [9.861, 0.536, 9.636], [9.416, 6.532, 9.499], [6.246, 7.379, 10.123], [1.048, 9.253, 6.086], [4.401, 6.578, 8.21], [4.365, 3.568, 9.482], [0.268, 1.223, 5.281], [0.595, 0.454, 12.0], [9.171, 1.807, 7.267], [7.974, 6.078, 5.153], [8.376, 2.262, 16.32], [6.774, 4.021, 6.131], [9.333, 6.546, 7.895], [0.868, 8.896, 10.541], [2.059, 8.61, 8.399], [0.813, 5.498, 13.997], [5.366, 3.629, 8.213], [8.759, 4.864, 11.388], [2.837, 3.448, 8.772], [5.009, 7.733, 9.158], [8.251, 4.642, 5.931], [4.678, 4.759, 10.483], [10.421, 6.806, 11.936], [4.335, 9.582, 14.112], [6.03, 10.327, 8.336], [4.247, 4.987, 6.168], [6.427, 0.163, 9.86], [10.263, 1.562, 8.42], [2.353, 9.114, 9.88], [8.074, 7.434, 7.34], [4.642, 2.486, 5.914], [9.298, 1.867, 5.647], [9.106, 3.44, 5.209], [2.98, 0.977, 12.834], [2.879, 0.58, 5.821], [5.964, 1.374, 10.94], [4.454, 0.513, 13.442], [4.71, 0.629, 7.795], [7.489, 8.835, 5.226], [7.237, 2.145, 11.451], [4.408, 0.924, 6.205], [8.898, 9.472, 11.56], [2.063, 1.078, 11.518], [7.22, 0.104, 7.283], [4.589, 6.47, 16.845], [5.75, 8.758, 8.099], [9.016, 5.047, 7.321], [2.831, 7.26, 6.265], [1.862, 2.616, 11.076], [2.626, 0.177, 10.287], [1.318, 0.357, 6.201], [1.547, 7.996, 6.992], [1.506, 3.551, 9.778], [6.117, 7.309, 12.72], [0.904, 4.949, 10.358], [7.268, 7.373, 5.906], [4.265, 6.544, 6.588], [2.539, 7.024, 12.621], [5.257, 3.793, 6.6], [1.049, 0.831, 7.738], [1.02, 6.926, 13.14], [5.643, 7.14, 5.946], [7.098, 10.354, 5.671], [7.485, 2.133, 17.739], [3.844, 8.422, 10.122], [0.276, 7.023, 7.274], [10.226, 10.031, 10.894], [1.869, 1.818, 15.474], [0.216, 2.972, 9.006], [8.124, 0.929, 5.009], [10.015, 5.733, 10.806], [4.551, 10.025, 18.47], [0.84, 2.182, 23.7], [0.841, 7.437, 23.698], [6.093, 3.335, 24.121], [5.15, 1.691, 14.232], [5.352, 3.645, 14.72], [9.595, 8.586, 24.122], [9.592, 10.022, 22.594], [0.684, 1.212, 19.984], [9.562, 10.309, 20.422], [2.586, 8.584, 24.124], [7.84, 7.438, 23.703], [7.84, 0.933, 22.113], [4.34, 0.932, 22.111], [2.591, 4.771, 22.601], [6.091, 8.586, 24.13], [9.591, 6.144, 24.071], [5.997, 4.829, 20.423], [9.37, 2.349, 19.906], [9.6, 3.273, 16.77], [6.284, 8.832, 18.696], [1.688, 3.663, 14.37], [7.864, 1.014, 19.835], [0.377, 8.397, 17.096], [7.844, 3.659, 22.306], [4.341, 6.184, 22.116], [0.844, 6.175, 22.118], [0.457, 8.129, 19.747], [0.842, 3.65, 22.309], [4.34, 7.435, 23.702], [6.088, 0.895, 24.068], [2.59, 10.02, 22.593], [6.255, 2.144, 20.023], [0.841, 8.899, 22.3], [2.594, 6.142, 24.072], [6.092, 4.775, 22.597], [4.624, 5.396, 18.112], [4.505, 0.886, 19.986], [6.48, 4.406, 13.236], [6.09, 10.023, 22.598], [9.595, 4.773, 22.6], [7.672, 6.078, 19.967], [5.022, 5.742, 15.469], [0.448, 5.588, 18.209], [5.986, 3.458, 18.456], [6.201, 10.134, 20.458], [2.589, 3.332, 24.129], [7.859, 10.105, 18.35], [4.341, 3.658, 22.312], [5.034, 3.207, 16.71], [2.6, 4.994, 20.52], [4.293, 6.048, 20.037], [5.912, 7.358, 20.01], [9.59, 0.892, 24.066], [4.342, 8.906, 22.313], [0.84, 0.925, 22.114], [2.877, 7.337, 19.532], [9.614, 5.241, 20.426], [7.84, 6.185, 22.118], [7.49, 3.012, 15.178], [9.705, 9.064, 18.54], [9.591, 3.334, 24.126], [6.089, 6.144, 24.071], [0.666, 10.641, 18.346], [7.841, 2.189, 23.696], [1.033, 6.29, 19.991], [7.84, 8.906, 22.312], [2.59, 0.89, 24.065], [4.34, 2.185, 23.697], [9.821, 3.915, 18.602], [2.56, 10.638, 20.325], [10.547, 2.584, 13.656], [2.717, 2.846, 17.297], [6.452, 5.516, 11.424], [3.123, 7.214, 16.575], [7.765, 4.682, 18.541], [0.355, 0.641, 14.556], [2.398, 9.063, 18.258], [6.83, 8.944, 11.594], [1.121, 2.88, 18.965], [5.434, 0.271, 12.075], [5.608, 7.684, 17.213], [1.922, 4.508, 16.149], [4.735, 2.174, 10.299], [4.252, 7.387, 13.919], [4.089, 2.564, 19.074], [0.729, 8.028, 14.293], [1.011, 6.556, 16.09], [8.205, 7.644, 18.868], [8.414, 3.204, 13.027], [9.071, 0.933, 15.696], [3.545, 3.889, 13.872]]}, "notes_on_the_results": {"known_limit": "Where our DFT code holds a lanthanide's 4f shell in the core, it uses pslibrary's PAW files with an added f projector. That projector was set by agreement with VASP, so a repeat in VASP isn't wholly independent. "}, "run_times": ["melt and quench of 2 cells with the learned potential PET-MAD, 64 runs (164 atoms): 3,714 to 6,602 s each on 4 vCPUs (AMD EPYC).", "r²SCAN relaxation in our DFT code, 128 runs (164 atoms): 125 to 1,239 s each on 16 vCPUs (AMD EPYC, Intel Xeon).", "HSE06 single point in our DFT code, 4 runs (164 atoms): 522 to 854 s each on 16 vCPUs (AMD EPYC, Intel Xeon)."]}